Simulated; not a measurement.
{"formula": "GaAl3N4", "space_group": "P-43m", "property": "lattice thermal conductivity", "of": {"temperature_K": 600}, "method": {"name": "the phonons' Boltzmann equation with three-phonon, four-phonon and isotope scattering, and wave-like tunnelling between branches, on forces from r²SCAN", "program": "The DFT code, phono3py 4.13 and FourPhonon 1.3, with our own scripts for the force constants", "known_error": "In our test of r²SCAN near 300 K on 44 crystals that are bonded in three dimensions, it lay typically 13% above single crystals' measured values and 50% above polycrystals', and one in ten was off by a factor of 2."}, "notes": ["Ga and Al are ordered here on sites with like surroundings, over which a real sample may mix them at random. The conductivity is the ordered model's. Scattering by disorder is left out, so the disordered alloy's may be several times lower, above all where it mixes unlike masses.", "The conductivity is a mean over directions, for the perfect lattice as it is at 0 K, whether or not that survives to this temperature.", "The force constants were fitted to the forces in 78 randomly displaced supercells, with Born charges found by perturbation theory with r²SCAN.", "The strongest bonds set the cubic forces' share, which says little of a loosely held atom.", "The carriers' medians are weighted by the heat that each mode carries, and that of the free path needn't be the product of the other two. These medians follow whichever modes still carry the heat, so more scattering can raise them.", "Branches are counted from the lowest at each wavevector.", "The phonons' mesh has 1,331 wavevectors, and a listed mode's share of the heat is that of all its equivalent wavevectors together. The modes nearest Γ also stand for the longer waves that the mesh misses, so their shares, and those of the lowest frequencies, depend on the mesh.", "Tunnelling between branches is in the conductivity, and is left out of the shares of the heat and of the medians.", "The grains' walls are taken to scatter every phonon.", "Wavevectors q are in the reciprocal axes of the conventional cell.", "The remaining notes are on the crystal's structure and ground state.", "The gap in r²SCAN is typically 20 to 30% too narrow, by our tests."], "caution": "The crystal's structure or ground state is in some doubt; see the notes after the results.", "values": {"conductivity_W_per_m_K": 50, "isotopically_pure_conductivity_W_per_m_K": 50, "conductivity_in_100_nm_grains_W_per_m_K": 27, "frequency_below_which_heat_is_carried_in_100_nm_grains_cm-1": {"50%": 195, "90%": 407}, "percent_of_heat_by_the_lowest_three_branches_in_100_nm_grains": 53, "lattice_thermal_diffusivity_mm2_per_s": 15, "isochoric_heat_capacity_MJ_per_m3_K": 3.4, "heat_carriers": {"median_free_path_nm": 73, "median_speed_km_per_s": 5.2, "median_lifetime_ps": 14, "percent_of_heat_capacity_that_carries_half_the_heat": 1.8}, "frequency_below_which_heat_is_carried_cm-1": {"50%": 142, "90%": 348}, "percent_of_heat_by_frequency_cm-1": {"0 to 50": 8, "50 to 100": 24, "100 to 150": 24, "150 to 200": 13, "200 to 250": 2, "250 to 300": 10, "300 to 350": 10, "350 to 400": 3, "400 to 450": 2, "over 450": 4}, "percent_of_heat_by_branch": {"1": 29, "2": 20, "3": 21, "4": 1, "5": 4, "6": 7, "7 to 24": 19}, "modes_that_carry_the_most_heat": [{"branch": 3, "at": "q = (1/11, 0, 0)", "equivalent_wavevectors": 6, "frequency_cm-1": 59, "speed_km_per_s": 8.5, "lifetime_ps": 91, "percent_of_heat": 5.5}, {"branch": 3, "at": "q = (1/11, 1/11, 0)", "equivalent_wavevectors": 12, "frequency_cm-1": 97, "speed_km_per_s": 9.5, "lifetime_ps": 39, "percent_of_heat": 4.9}, {"branch": 1, "at": "q = (2/11, 1/11, 0)", "equivalent_wavevectors": 24, "frequency_cm-1": 76, "speed_km_per_s": 6.3, "lifetime_ps": 36, "percent_of_heat": 3.2}, {"branch": 2, "at": "q = (1/11, 0, 0)", "equivalent_wavevectors": 6, "frequency_cm-1": 46, "speed_km_per_s": 6.6, "lifetime_ps": 79, "percent_of_heat": 2.8}, {"branch": 1, "at": "q = (1/11, 0, 0)", "equivalent_wavevectors": 6, "frequency_cm-1": 46, "speed_km_per_s": 6.6, "lifetime_ps": 79, "percent_of_heat": 2.8}, {"branch": 3, "at": "q = (2/11, 1/11, 0)", "equivalent_wavevectors": 24, "frequency_cm-1": 143, "speed_km_per_s": 8.3, "lifetime_ps": 17, "percent_of_heat": 2.6}, {"branch": 1, "at": "q = (1/11, 1/11, 0)", "equivalent_wavevectors": 12, "frequency_cm-1": 41, "speed_km_per_s": 4.2, "lifetime_ps": 88, "percent_of_heat": 2.2}, {"branch": 1, "at": "q = (3/11, 2/11, 1/11)", "equivalent_wavevectors": 48, "frequency_cm-1": 116, "speed_km_per_s": 4.8, "lifetime_ps": 21, "percent_of_heat": 2.0}], "heat_capacity_weighted_anharmonic_linewidth_percent_of_frequency": 0.64, "cubic_forces_at_classical_thermal_displacements_percent_of_harmonic": 17, "four_phonon_percent_of_heat_carrying_phonons_scattering": 4, "tunnelling_percent_of_conductivity": 1}, "structure": {"cell": {"a": 4.401}, "sites": [["Ga", "1a", 0, 0, 0], ["Al", "3c", 0, 0.5, 0.5], ["N", "4e", 0.2555, 0.2555, 0.2555]], "relaxed_in": "r²SCAN", "starting_structure": "a calculated one from the Open Quantum Materials Database"}, "ground_state": {"method": "r²SCAN", "program": "dft", "energy_above_hull_meV_per_atom": 20, "magnetic_order": "none"}, "notes_on_the_results": {"notes": ["The conductivity would be 5% higher without four-phonon scattering, and 3% lower in the relaxation-time approximation.", "Our own correction for the longest sound waves, which phono3py's mesh samples poorly, gives 9% of the conductivity.", "By the fitted force constants, the lowest optical mode at Γ is 254 cm⁻¹, with 53% of its kinetic energy on Ga, 33% on Al and 14% on N; and the lowest mode of the waves that double the cell, at R, is 165 cm⁻¹, with 78% of its kinetic energy on Ga and 13% on N.", "A separate calculation of its harmonic spectrum, by frozen waves, found no imaginary mode at its own wavevectors.", "The remaining notes are on the crystal's structure and ground state.", "Another structure of this formula, one from Alexandria in space group Pmn2_1, lies 18 meV per atom below the crystal."]}, "run_times": {"this_property": ["Drawing of randomly displaced supercells: 1 s on 4 vCPUs (Intel Xeon).", "r²SCAN single point, 82 runs: from 5 s (40 atoms, 4 k-points) to 17 s (40 atoms, 16 k-points) on 4 vCPUs (AMD EPYC), summing to 14 min.", "r²SCAN DFPT permittivity and Born charges with their ground state (8 atoms, 5×5×5 k-mesh, further k-points of its own for the field's response): 10 s on 4 vCPUs (AMD EPYC).", "phono3py and FourPhonon, phonon Boltzmann transport with three-phonon scattering and randomly sampled four-phonon processes, after a fit of force constants to given forces (8 atoms, 1,331 three-phonon q-points): 66 s on 16 vCPUs (Intel Xeon).", "Together these used 74 vCPU-minutes."]}}